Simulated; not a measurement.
{"title": "A matched pair for the selective deposition of Mo: MoCl₅, with SiMe₂(NMe₂)₂ as the inhibitor, on TiSi₂(001) and on SiO₂", "precursor": "MoCl₅ [molybdenum pentachloride]", "inhibitor": "SiMe₂(NMe₂)₂ [bis(dimethylamino)dimethylsilane]", "co-reactant": "H₂ [hydrogen]", "series": ["Selective deposition: MoCl₅ [molybdenum pentachloride], after SiMe₂(NMe₂)₂ [bis(dimethylamino)dimethylsilane], on two surfaces. The first is each member in turn, and the second is amorphous SiO₂ with 4.1 OH per nm²", "Selective deposition: MoCl₅ [molybdenum pentachloride], after each inhibitor, on two surfaces. The first is bare C54-TiSi₂(001), and the second is amorphous SiO₂ with 4.1 OH per nm²"], "method": "Plane-wave PAW DFT, on periodic slabs. Learned potentials quenched any glass and proposed the poses and paths, and r²SCAN+rVV10 refined the lowest, so it gives the structures, bond lengths and charges. The other functionals' energies are single points on those structures, with hybrids only where the slab has a gap. A lower pose or path may exist, and only a few sorts of first reaction were searched. On a layer those were up to three sorts at what is left of the surface, and one attack on the inhibitor.", "known_errors": "Such calculations failed our test of whether they predict a measured selectivity. A kinetic rule, which we fixed beforehand, turned their energies into a call of growth on one surface, on the other, or with no selectivity. It was right for 22 of 50 published cases (44%), where always saying “no selectivity” is right for 25. Of the 25 selective cases it got 6 and had 3 backwards, and it called 9 of the other 25 selective. Where all the functionals agreed it was right for 19 of 38. On 24 further cases it got 11, as does that same guess. This tests the slabs, the energies and that rule together, and says nothing of any one energy's accuracy. The simpler comparisons of rates that are given here weren't tested themselves, and neither they nor the methods' agreement should be read as a forecast of whether or where a film grows. Each surface is one small, ideal patch, which is taken to stay as it is. A rate is that of the most reactive site that was found, however scarce, so a face with few such sites can seem as reactive as one with many. Steps, grain boundaries, dirt, later reactions, the precursor's decomposition in the gas and the growth of nuclei are left out, so a ratio of first steps' rates isn't a film's selectivity. This method's transition states missed our check against measurements: r²SCAN+rVV10 put 18 of 19, mostly of small molecules on silicon and metals, lower against the gas than experiments do, and was off by 0.38 eV on average (76% of their mean size, or 3.7 decades in a rate at 250 °C), and rev-vdW-DF2 by 0.30 eV (59%). A second check judged r²SCAN+rVV10's mean errors by pass marks that we fixed beforehand. Its measurements are mostly of small molecules, and its desorptions mostly of weakly bound ones, near 200 K. The 55 free-energy barriers to desorption from metals were 22% off, mostly too high, which passes, but is no better than guessing one value for all (rev-vdW-DF2 was 30% off, mostly too low, and misses). Without Au and Ag r²SCAN+rVV10's error is 32%, which would miss. The 31 on bare oxides and graphite were 18% off, which passes (rev-vdW-DF2 was 29% off, and misses). The 20 prefactors of desorption were 1.5 decades off, mostly too high, which only just passes, but is no better than guessing one value for all. The 16 free-energy barriers to a first reaction on metals were 26% off, mostly too low, which misses (rev-vdW-DF2 was 26% off, mostly too low, and misses). The 14 free-energy barriers to a layer's decomposition on metals were 51% off, mostly too high, which misses, and is no better than guessing one value for all (rev-vdW-DF2 was 50% off, and misses). The worst was four times too high, in a perfect layer that left its fragments no free site, and 3 more layers gave no value. The 10 chances that a precursor reacts at a collision were 4.2 decades off, too high in 8, which misses, and is no better than guessing one value for all (rev-vdW-DF2 was 4.0 decades off, too high in 8, and misses). About half of those references are our estimates from the dose that saturates a face, whereas the calculation is for its best site. The 12 chances that H₂ or CH₄ reacts at a collision with a metal were 1.6 decades off, too high in 12, which passes (rev-vdW-DF2 was 1.0 decades off, too high in 10, and passes). The 43 full layers' densities were 27% off, which misses. On metals the outcome was right for 42 of 43 molecules that react on heating, and 18 of 27 that leave whole, which misses. Another 5 of its slowest cases hadn't ended. No rate was checked for a precursor of Mo, Ru or Hf, on a native oxide, or for any precursor on a layer. The TiSi₂(001) slab isn't in its lowest form. The values here count from the slab as it was prepared, unless they say otherwise. We didn't test whether a state has taken a lower form. The SiO₂ slab isn't in its lowest form. The values here count from the slab as it was prepared, unless they say otherwise.", "definitions": "Energies are electronic ones, in eV, with no zero-point term. A binding energy, a top and a reaction energy count from the surface and the molecule apart, and are negative where they lie lower. A reaction's top is its highest saddle, or what stands in for one, and its products may lie higher still. Its barrier is that top above the whole molecule's bound state, as it's given. No barrier was searched between that state and the gas or a path's start, so the desorption barrier is taken as the binding's size. A reaction's values are those of the site where its path was followed, and its product may lie lower at another. A table of the fastest reaction's rates takes each method's own fastest at each temperature. But on a layer each reaction's way in from the gas was followed too, and gives the top where it's the harder step. A layer's loss counts from the intact layer, with any co-reactant apart. It's that of one of the better-held molecules, so a weaker one may go sooner, and the last ones later. A method that has no value for it is given r²SCAN+rVV10's in the fates. Those and the uptakes are a freshly dosed layer's, before any co-reactant. A star marks what is bound to the surface, and ·H a molecule or ligand that has taken up a hydrogen.", "rates": {"about": "Rates are by transition-state theory, from each named method's energies on r²SCAN+rVV10's structures, with a value for each temperature. The spread is the range of the methods' logarithms. rev-vdW-DF2 and optB88-vdW are close kin, so their agreement shows little. Gases are ideal, with their translation, rigid rotation, symmetry number and spin. Calculated vibrations are r²SCAN+rVV10's harmonic ones, of the whole molecule and of the surface's light atoms that it engages. A small imaginary one counts as real, and any under 50 cm⁻¹ is raised to that. Vibrations from the clean face are r²SCAN+rVV10's harmonic ones for the same sort of state without the inhibitor, so they leave out any entropy that crowding takes. Estimated vibrations come from a rule of ours, which turns a gas's rigid motions into soft vibrations and is fitted to calculated ones, so their prefactors are only typical ones. On 919 calculated states, most of them outside that fit, it misses the free energy's thermal part by 12% on average (about 13-fold in a rate at 280 °C), and by far more with bulky ligands, so it's shifted to match a like calculated state where there is one. Every site is taken to cover 0.2 nm², to match the calculated one, to ignore its neighbours and to trap each molecule that strikes it while it's empty. Desorption follows from that by detailed balance. “At once” marks a constant over kT/h, about 10¹³ s⁻¹, where this theory fails and no spread is given. A reaction's rate is how fast an unreacted site is converted for good, if that were its only reaction. A product can fall back until its by-product leaves, or until a further step uses it up, which is assumed to take a second. Only the time that a site spends unreacted is counted, so a rate can exceed that step's. A layer's group that leaves as a molecule counts as lost only once it's in the gas. An H atom that splits off an arriving molecule on a metal is assumed not to return. The rate includes the wait for a molecule, so it can't exceed the collisions, and methods that all reach that limit may still differ on the barrier. Tunnelling, other conformers and a weakly bound molecule's free gliding are left out, so the spread isn't the whole error. These are single steps on an ideal face, and not rates of growth.", "celsius": [250, 400, 550], "pressures_Pa": {"precursor": 10, "inhibitor": 100, "co-reactant": 100}}, "surfaces": {"TiSi₂(001)": {"is": "bare C54-TiSi₂(001)", "note": "This four-layer slab takes a slight (2×1) distortion, which is calculated and not a measured one.", "work_function_eV": {"r²SCAN+rVV10": 3.84}}, "SiO₂": {"is": "amorphous SiO₂ with 4.1 OH per nm²", "note": "This is one patch of 1.5 nm² of one glass, whose sites differ from each other and from other patches'. It has strained small rings, and hollows about 5 Å deep.", "slab's_band_edges_from_the_vacuum_eV": {"r²SCAN+rVV10": {"highest_filled": -8.15, "lowest_empty": -1.93}, "HSE06-D3(BJ)": {"highest_filled": -9.09, "lowest_empty": -1.75}}}}, "precursor_on_the_clean_surfaces": {"TiSi₂(001)": {"cell": "1.57 nm², 96 atoms before the gas, 3×3 k-points and 510 eV", "whole_molecule": {"held_by": "2 bonds between its Mo and the face's Si, 4 bonds between its Cl and the face's Ti and 2 bonds between its Cl and the face's Si", "shortest_distances_Å": {"its Mo to the face's Si": 2.5, "its Cl to the face's Ti": 2.34, "its Cl to the face's Si": 2.71}, "its_most_stretched_bond": "Mo–Cl, by 15%", "bader_charge_of_the_bound_molecule_e": -1.87, "binding_energy_eV": {"r²SCAN+rVV10": -7.48, "rev-vdW-DF2": -7.02, "optB88-vdW": -7.0, "spread": "0.48 eV (6%)"}, "vibrations": "calculated", "desorption": {"log10_prefactor_per_second_at_400_C": 18.8, "log10_rate_constant_per_second": {"r²SCAN+rVV10": [-51.9, -36.1, -26.2], "rev-vdW-DF2": [-47.4, -32.6, -23.3], "optB88-vdW": [-47.2, -32.5, -23.2], "spread": [4.7, 3.6, 3.0]}}}, "fastest_reaction_by_r²SCAN+rVV10_at_400_C": {"equation": "MoCl₅ → MoCl₃* + Cl* + Cl*, in which further bonds part too", "sort": "scission of its Mo–Cl bond", "lengths_at_its_top_Å": {"Mo–Cl, parting": 3.35}, "bader_charge_of_the_gas's_atoms_at_its_end_e": -2.12, "reaction_energy_eV": {"r²SCAN+rVV10": -7.87, "rev-vdW-DF2": -7.39, "optB88-vdW": -7.43, "spread": "0.48 eV (6%)"}, "vibrations": "calculated", "log10_prefactor_per_second_at_400_C": 12.6, "notes_on_the_results": {"doubts": ["Bonds other than its own changed too, and the energies include that."]}}}, "SiO₂": {"cell": "1.45 nm², 101 atoms before the gas, 1×1 k-points and 540 eV", "whole_molecule": {"held_by": "1 bond between its Mo and the face's O and 1 hydrogen bond between its Cl and the face's H", "shortest_distances_Å": {"its Mo to the face's O": 2.28, "its Cl to the face's H": 2.11}, "bader_charge_of_the_bound_molecule_e": -0.04, "binding_energy_eV": {"r²SCAN+rVV10": -1.08, "rev-vdW-DF2": -0.9, "optB88-vdW": -1.18, "HSE06-D3(BJ)": -1.15, "spread": "0.28 eV (26%)"}, "vibrations": "calculated", "desorption": {"log10_prefactor_per_second_at_400_C": 17.6, "log10_rate_constant_per_second": {"r²SCAN+rVV10": [8.3, 10.4, 11.7], "rev-vdW-DF2": [10.0, 11.7, 12.8], "optB88-vdW": [7.4, 9.7, 11.1], "HSE06-D3(BJ)": [7.6, 9.9, 11.3], "spread": [2.6, 2.0, 1.7]}}}, "fastest_reaction_by_r²SCAN+rVV10_at_400_C": {"equation": "O–H* + MoCl₅ → O–MoCl₄* + HCl", "doubts": ["Some of these results are doubtful; see the notes after them."], "sort": "exchange of its Cl with the face's O–H", "lengths_at_its_top_Å": {"O–H, parting": 1.83, "H–Cl, forming": 1.31, "Mo–O, forming": 1.96}, "reaction_energy_with_the_by_product_in_the_gas_eV": {"r²SCAN+rVV10": -0.2, "rev-vdW-DF2": -0.15, "optB88-vdW": -0.4, "HSE06-D3(BJ)": -0.35, "spread": "0.25 eV (125%)"}, "the_same_with_the_product_settled_to_a_lower_form_which_the_rates_do_not_use_eV": {"r²SCAN+rVV10": -0.67, "rev-vdW-DF2": -0.5, "optB88-vdW": -0.65, "HSE06-D3(BJ)": -0.72, "spread": "0.22 eV (33%)"}, "desorption_barrier_of_the_by_product_eV": {"r²SCAN+rVV10": 0.34, "rev-vdW-DF2": 0.31, "optB88-vdW": 0.4, "HSE06-D3(BJ)": 0.37, "spread": "0.09 eV (26%)"}, "vibrations": "calculated", "log10_prefactor_per_second_at_400_C": 13.3, "notes_on_the_results": {"doubts": ["Another proposed path, which might be lower, came to nothing in DFT."]}}, "other_reactions": [{"equation": "MoCl₅ → MoCl₄* + Cl*", "no_result": "DFT followed it, but its top, its product or its rate was unsound, so its values are left out. As calculated it wasn't clearly faster than those that are given, though it might be."}]}}, "inhibitor_on_the_clean_surfaces": {"TiSi₂(001)": {"cell": "1.57 nm², 96 atoms before the gas, 3×3 k-points and 510 eV", "whole_molecule": {"held_by": "1 bond between its N and the face's Ti", "shortest_distances_Å": {"its N to the face's Ti": 2.5}, "its_most_stretched_bond": "Si–N, by 5%", "bader_charge_of_the_bound_molecule_e": -0.11, "binding_energy_eV": {"r²SCAN+rVV10": -1.28, "rev-vdW-DF2": -1.21, "optB88-vdW": -1.32, "spread": "0.11 eV (9%)"}, "vibrations": "calculated", "desorption": {"log10_prefactor_per_second_at_400_C": 19.2, "log10_rate_constant_per_second": {"r²SCAN+rVV10": [8.2, 10.7, 12.2], "rev-vdW-DF2": [8.8, 11.2, 12.6], "optB88-vdW": [7.8, 10.4, 12.0], "spread": [1.0, 0.8, 0.6]}}}, "fastest_reaction_by_r²SCAN+rVV10_at_400_C": {"equation": "SiMe₂(NMe₂)₂ → C₆H₁₇N₂Si* + H*, by C–H scission", "doubts": ["Some of these results are doubtful; see the notes after them."], "sort": "scission of one of its C–H bonds", "lengths_at_its_top_Å": {"C–H, parting": 1.58}, "bader_charge_of_the_gas's_atoms_at_its_end_e": -1.16, "vibrations": "calculated", "log10_prefactor_per_second_at_400_C": 12.1, "notes_on_the_results": {"doubts": ["By r²SCAN+rVV10 at 400 °C its H could return within a second, so its rate holds only if that H is carried off.", "Its reaction energy is that of a lower form of the product, to which no way was calculated."]}}, "other_reactions": [{"equation": "SiMe₂(NMe₂)₂ → SiMe₂(NMe₂)* + NMe₂*, with further changes of bonds", "doubts": ["Some of these results are doubtful; see the notes after them."], "notes_on_the_results": {"doubts": ["At 400 °C its product mostly falls back.", "Another proposed path, which might be lower, came to nothing in DFT.", "Bonds other than its own changed too, and the energies include that."]}}]}, "SiO₂": {"cell": "1.45 nm², 101 atoms before the gas, 1×1 k-points and 540 eV", "whole_molecule": {"held_by": "2 hydrogen bonds between its N and the face's H", "shortest_distances_Å": {"its N to the face's H": 1.6}, "bader_charge_of_the_bound_molecule_e": 0.17, "binding_energy_eV": {"r²SCAN+rVV10": -1.3, "rev-vdW-DF2": -1.23, "optB88-vdW": -1.45, "HSE06-D3(BJ)": -1.28, "ωB97M-V": -1.21, "spread": "0.24 eV (18%)"}, "vibrations": "calculated", "desorption": {"log10_prefactor_per_second_at_400_C": 20.0, "log10_rate_constant_per_second": {"r²SCAN+rVV10": [8.5, 11.1, 12.7], "rev-vdW-DF2": [9.1, 11.5, 13.1], "optB88-vdW": [7.0, 9.9, 11.8], "HSE06-D3(BJ)": [8.6, 11.2, 12.8], "ωB97M-V": [9.3, 11.7, 13.2], "spread": [2.3, 1.8, 1.4]}}}, "fastest_reaction_by_r²SCAN+rVV10_at_400_C": {"equation": "O–H* + SiMe₂(NMe₂)₂ → O–SiMe₂(NMe₂)* + HNMe₂", "sort": "exchange of its NMe₂ with the face's O–H", "lengths_at_its_top_Å": {"O–H, parting": 1.95, "H–N, forming": 1.02, "Si–O, forming": 2.2}, "desorption_barrier_of_the_by_product_eV": {"r²SCAN+rVV10": 0.41, "rev-vdW-DF2": 0.37, "optB88-vdW": 0.54, "HSE06-D3(BJ)": 0.41, "ωB97M-V": 0.45, "spread": "0.17 eV (41%)"}, "vibrations": "calculated", "log10_prefactor_per_second_at_400_C": 11.3}}}, "inhibitor_layers": {"SiO₂": {"form": "a layer of SiC₄H₁₂N from SiMe₂(NMe₂)₂, held by Si–O bonds, in place of some of the face's H (SiMe₂(NMe₂)₂ + H* → SiC₄H₁₂N* + C₂H₇N)", "molecules_in_the_cell": 3, "molecules_per_nm2": 2.1, "height_Å": 3.8, "bonds_to_the_face": {"Si–O": {"for_each_molecule": 1.0, "mean_Å": 1.68}}, "share_of_the_face_hidden_from_above": 0.74, "widest_opening_from_above_Å": 4.0, "widest_opening_with_one_missing_Å": 6.1, "face's_protons_left_in_the_cell": {"O–H": 3}, "energy_of_adding_the_first_eV": {"r²SCAN+rVV10": -1.47, "rev-vdW-DF2": -1.4, "optB88-vdW": -1.56, "HSE06-D3(BJ)": -1.49, "ωB97M-V": -1.41, "spread": "0.16 eV (11%)"}, "loss_by_heat": {"equation": "C₄H₁₂NOSi* + H* → C₄H₁₃NOSi", "doubts": ["Some of these results are doubtful; see the notes after them."], "reaction_energy_with_the_by_product_in_the_gas_eV": {"r²SCAN+rVV10": 2.52, "rev-vdW-DF2": 2.26, "optB88-vdW": 2.59, "HSE06-D3(BJ)": 2.54, "ωB97M-V": 2.56, "spread": "0.33 eV (13%)"}, "vibrations": "calculated", "log10_rate_per_molecule_per_second": {"r²SCAN+rVV10": [-6.6, -2.2, 0.6], "rev-vdW-DF2": [-4.9, -0.9, 1.7], "optB88-vdW": [-5.7, -1.5, 1.2], "HSE06-D3(BJ)": [-6.3, -2.0, 0.8], "ωB97M-V": [-6.3, -1.9, 0.8], "spread": [1.7, 1.3, 1.1]}, "notes_on_the_results": {"doubts": ["Another proposed path, which might be lower, came to nothing in DFT.", "A path with a saddle 0.22 eV lower was passed over, for its poorer product or its other stages.", "The layer is crowded, in that its weakest molecule gains 0.5 eV less than a lone one in r²SCAN+rVV10. Any one molecule's loss can relieve that, so a fast loss may only thin the layer."]}}, "loss_by_H₂": {"equation": "C₄H₁₂NSi* + H₂ → C₄H₁₃NSi + H*", "doubts": ["Some of these results are doubtful; see the notes after them."], "reaction_energy_with_the_by_product_in_the_gas_eV": {"r²SCAN+rVV10": 1.38, "rev-vdW-DF2": 1.21, "optB88-vdW": 1.52, "HSE06-D3(BJ)": 1.34, "ωB97M-V": 1.49, "spread": "0.31 eV (22%)"}, "vibrations": "calculated", "log10_rate_per_molecule_per_second": {"r²SCAN+rVV10": [-21.8, -16.1, -12.6], "rev-vdW-DF2": [-20.7, -15.3, -11.9], "optB88-vdW": [-21.9, -16.3, -12.7], "HSE06-D3(BJ)": [-21.4, -15.9, -12.3], "ωB97M-V": [-23.6, -17.5, -13.7], "spread": [2.9, 2.2, 1.8]}, "notes_on_the_results": {"doubts": ["The layer is crowded, in that its weakest molecule gains 0.5 eV less than a lone one in r²SCAN+rVV10. Any one molecule's loss can relieve that, so a fast loss may only thin the layer."]}}}}, "precursor_on_a_full_layer": {"TiSi₂(001)": {"note": "These take the layer as given, though r²SCAN+rVV10 doesn't show it to stay at 250 or 400 or 550 °C.", "cell": "1.57 nm², with 150 atoms in the slab and its layer, 2×2 k-points and a cutoff of 510 eV", "doubts": ["Some of these results are doubtful; see the notes after them."], "not_searched": ["No further reaction was searched, since in the learned potential the precursor reacts freely with the face itself."], "whole_molecule": {"held_by": "bonding of its Mo to the face's Si, bonding of its Cl to the face's Ti and bonding of its Cl to the face's Si", "shortest_distances_Å": {"its Cl to the face's Ti": 2.35, "its Mo to the face's Si": 2.51}, "height_of_its_Mo_above_the_undisturbed_layer's_highest_heavy_atom_Å": -1.5, "binding_energy_eV": {"r²SCAN+rVV10": -5.96, "rev-vdW-DF2": -5.45, "optB88-vdW": -5.49, "spread": "0.51 eV (9%)"}, "vibrations": "estimated", "desorption": {"log10_prefactor_per_second_at_400_C": 19.4, "log10_rate_constant_per_second": {"r²SCAN+rVV10": [-37.3, -24.6, -16.6], "rev-vdW-DF2": [-32.3, -20.8, -13.5], "optB88-vdW": [-32.7, -21.1, -13.7], "spread": [5.0, 3.8, 3.1]}}}, "notes_on_the_results": {"doubts": ["The search moved inhibitors by up to 1.6 Å across the face, and the energies include that. No barrier to those moves was calculated, so the layer may block more than this shows.", "Other bonds changed too, or an inhibitor was pushed up, and the energies include that."]}}, "SiO₂": {"note": "These take the layer as given, though r²SCAN+rVV10 doesn't show it to stay at 550 °C.", "cell": "1.45 nm², with 152 atoms in the slab and its layer, 1×1 k-points and a cutoff of 540 eV", "not_searched": ["The clean face's reaction MoCl₅ → MoCl₄* + Cl* wasn't searched here."], "whole_molecule": {"held_by": "bonding of its Mo to an inhibitor's N", "shortest_distances_Å": {"its Mo to an inhibitor's N": 2.49}, "height_of_its_Mo_above_the_undisturbed_layer's_highest_heavy_atom_Å": 2.3, "bader_charge_of_the_bound_molecule_e": -0.22, "binding_energy_eV": {"r²SCAN+rVV10": -0.99, "rev-vdW-DF2": -0.85, "optB88-vdW": -1.03, "HSE06-D3(BJ)": -0.94, "spread": "0.18 eV (18%)"}, "vibrations": "estimated", "desorption": {"log10_prefactor_per_second_at_400_C": 18.2, "log10_rate_constant_per_second": {"r²SCAN+rVV10": [8.9, 11.0, 12.3], "rev-vdW-DF2": [10.3, 12.1, 13.2], "optB88-vdW": [8.5, 10.7, 12.1], "HSE06-D3(BJ)": [9.5, 11.5, 12.7], "spread": [1.8, 1.4, 1.1]}}}, "fastest_reaction_by_r²SCAN+rVV10_at_400_C": {"equation": "O–H* + MoCl₅ → O–MoCl₄* + HCl", "sort": "exchange of its Cl with the face's O–H", "lengths_at_its_top_Å": {"O–H, parting": 1.29, "H–Cl, forming": 1.5, "Mo–O, forming": 1.99}, "desorption_barrier_of_the_by_product_eV": "The products lie under 0.1 eV higher apart than where the path ended, which may be a strained state.", "vibrations": "calculated and from the clean face and estimated", "log10_prefactor_per_second_at_400_C": 13.2}, "other_reactions": [{"equation": "O–[C₄H₁₂NSi]* + MoCl₅ → O–MoCl₄* + [C₄H₁₂NSi]Cl, where the inhibitor's group is in square brackets"}]}}, "precursor_on_a_layer_with_one_molecule_missing": {"TiSi₂(001)": {"note": "These take the layer as given, though r²SCAN+rVV10 doesn't show it to stay at 250 or 400 or 550 °C.", "cell": "1.57 nm², with 123 atoms in the slab and its layer, 2×2 k-points and a cutoff of 510 eV", "not_searched": ["No further reaction was searched, since in the learned potential the precursor reacts freely with the face itself."], "whole_molecule": {"held_by": "bonding of its Mo to the face's Si, bonding of its Cl to the face's Ti and bonding of its Cl to the face's Si", "shortest_distances_Å": {"its Cl to the face's Ti": 2.35, "its Mo to the face's Si": 2.51}, "height_of_its_Mo_above_the_undisturbed_layer's_highest_heavy_atom_Å": -1.3, "bader_charge_of_the_bound_molecule_e": -1.96, "binding_energy_eV": {"r²SCAN+rVV10": -7.82, "rev-vdW-DF2": -7.31, "optB88-vdW": -7.4, "spread": "0.51 eV (7%)"}, "vibrations": "estimated", "desorption": {"log10_prefactor_per_second_at_400_C": 19.4, "log10_rate_constant_per_second": {"r²SCAN+rVV10": [-55.2, -38.5, -28.0], "rev-vdW-DF2": [-50.2, -34.7, -24.9], "optB88-vdW": [-51.1, -35.4, -25.4], "spread": [5.0, 3.8, 3.1]}}}, "fastest_reaction_by_r²SCAN+rVV10_at_400_C": {"equation": "MoCl₅ → MoCl₄* + Cl*", "doubts": ["Some of these results are doubtful; see the notes after them."], "sort": "scission of its Mo–Cl bond", "lengths_at_its_top_Å": {"Mo–Cl, parting": 3.38}, "reaction_energy_eV": {"r²SCAN+rVV10": -7.97, "rev-vdW-DF2": -7.48, "optB88-vdW": -7.62, "spread": "0.49 eV (6%)"}, "vibrations": "from the clean face and estimated", "log10_prefactor_per_second_at_400_C": 13.2, "notes_on_the_results": {"doubts": ["By r²SCAN+rVV10 at 400 °C its product mostly falls back, so its rate rests on the assumed further step, and would be higher if that is quicker, as when its parts move apart on the metal or one of them desorbs.", "Other bonds changed too, or an inhibitor was pushed up, and the energies include that."]}}}, "SiO₂": {"note": "These take the layer as given, though r²SCAN+rVV10 doesn't show it to stay at 550 °C.", "cell": "1.45 nm², with 135 atoms in the slab and its layer, 1×1 k-points and a cutoff of 540 eV", "not_searched": ["The clean face's reaction MoCl₅ → MoCl₄* + Cl* wasn't searched here."], "whole_molecule": {"held_by": "bonding of its Mo to an inhibitor's N", "shortest_distances_Å": {"its Mo to an inhibitor's N": 2.46}, "height_of_its_Mo_above_the_undisturbed_layer's_highest_heavy_atom_Å": 1.6, "bader_charge_of_the_bound_molecule_e": -0.17, "binding_energy_eV": {"r²SCAN+rVV10": -0.81, "rev-vdW-DF2": -0.68, "optB88-vdW": -0.85, "HSE06-D3(BJ)": -0.83, "spread": "0.17 eV (21%)"}, "vibrations": "estimated", "desorption": {"log10_prefactor_per_second_at_400_C": 17.6, "log10_rate_constant_per_second": {"r²SCAN+rVV10": [10.1, 11.8, 12.8], "rev-vdW-DF2": [11.3, 12.8, "at once"], "optB88-vdW": [9.7, 11.5, 12.6], "HSE06-D3(BJ)": [9.9, 11.7, 12.7], "spread": [1.6, 1.3, null]}}}, "fastest_reaction_by_r²SCAN+rVV10_at_400_C": {"equation": "O–H* + MoCl₅ → O–MoCl₄* + HCl", "sort": "exchange of its Cl with the face's O–H", "lengths_at_its_top_Å": {"O–H, parting": 1.42, "H–Cl, forming": 1.41, "Mo–O, forming": 2.04}, "reaction_energy_with_the_by_product_in_the_gas_eV": {"r²SCAN+rVV10": -0.09, "rev-vdW-DF2": 0.03, "optB88-vdW": -0.21, "HSE06-D3(BJ)": -0.17, "spread": "0.24 eV"}, "desorption_barrier_of_the_by_product_eV": {"r²SCAN+rVV10": 0.32, "rev-vdW-DF2": 0.3, "optB88-vdW": 0.38, "HSE06-D3(BJ)": 0.34, "spread": "0.08 eV (25%)"}, "vibrations": "calculated and from the clean face and estimated", "log10_prefactor_per_second_at_400_C": 13.2, "notes_on_the_results": {"doubts": ["The search met a form of the layer that lies 0.30 eV below the one that it was given, and its energies count from that."]}}, "other_reactions": [{"equation": "O–[C₄H₁₂NSi]* + MoCl₅ → O–MoCl₄* + [C₄H₁₂NSi]Cl, where the inhibitor's group is in square brackets", "r²SCAN+rVV10": {"reaction_energy_with_the_by_product_in_the_gas_eV": 0.13}, "notes_on_the_results": {"doubts": ["The search met a form of the layer that lies 0.30 eV below the one that it was given, and its energies count from that."]}}], "notes_on_the_results": {"doubts": ["The search met a form of the layer that lies 0.30 eV below the one that it was given, and its energies count from that.", "The precursor binds less strongly here than on the full layer. That layer's pose was tried here too, less the missing molecule, and did worse than there."]}}}, "comparison": {"about": "These are calculated steps on ideal slabs, and no forecast of whether or where a film grows, even where the methods agree. A rule that we built on such steps called 22 of 50 published cases of selective deposition rightly (44%), where always saying “no selectivity” gets 25. What follows comes from the same states as the rates above. The precursor's uptake is how often an empty site gains it for at least a second. Where the bound molecule stays that long, every collision is assumed to count, less any that a calculated saddle before that state turns back. Otherwise it's the collisions times the chance of its likeliest reaction that leaves its central atom there. It has a range where a product can fall back or carry that atom off, or where the whole molecule, if it ignored its neighbours, would fill most sites but leaves within a second, as the further step that uses that state up takes a second or no time. Where r²SCAN+rVV10 has a by-product leave within that second, its calculated exit is the further step, and gives no range. By our own criterion the inhibitor stays where a lone molecule takes the layer's form within 100 s at 100 Pa, and then can't return to the gas within a second. A form that loses an H to a metal, or an acidic one to a bare metallic nitride's N or a metal's adsorbed O (whose hop to the metal is assumed), stays instead unless it's over 0.2 eV uphill in free energy, with that H adsorbed or gone as H₂ at 0.1 Pa, and always where we lack the H's energy. The layer is then taken to be complete, unless heat removes one of its molecules, or takes one over the top of a scission on a metal (other than a β hydrogen's), within a second, which may only thin it, and the precursor then has no rate. Nor has it where a form that wouldn't last crosses such a top, or loses one of two fragments other than H, sooner than it returns to the gas. Otherwise, where no form stays the surface is taken to be clean, though a few molecules may still break there, and where only another form does, whose layer wasn't calculated, the precursor has no rate. A layer is full by our own cut-off on what a further molecule gains, and a missing molecule's site is as it was before the inhibitor came. Further bonds, cross-links and reactions of a molecule's leftover ligands are left out, and only a few sorts of loss were searched. A form that has given off a by-product is assumed not to return, though on a hydroxylated oxide it might, by taking a neighbouring OH's proton.", "the_inhibitor's_fate": {"TiSi₂(001)": {"note": "These leave out a possible way of decomposing, which wasn't searched.", "r²SCAN+rVV10": ["thins or decomposes", "thins or decomposes", "thins or decomposes"], "rev-vdW-DF2": ["thins or decomposes", "thins or decomposes", "thins or decomposes"], "optB88-vdW": ["thins or decomposes", "thins or decomposes", "thins or decomposes"]}, "SiO₂": {"r²SCAN+rVV10": ["stays", "stays", "thins or decomposes"], "rev-vdW-DF2": ["stays", "stays", "thins or decomposes"], "optB88-vdW": ["stays", "stays", "thins or decomposes"], "HSE06-D3(BJ)": ["stays", "stays", "thins or decomposes"], "ωB97M-V": ["stays", "stays", "thins or decomposes"]}}, "log10_of_the_precursor's_uptake_on_TiSi₂(001)_over_that_on_SiO₂": {"without the inhibitor": {"r²SCAN+rVV10": [1.0, 1.8, 2.2], "rev-vdW-DF2": [2.0, 2.5, 2.8], "optB88-vdW": [0.0, 0.4, 1.0], "spread": [2.0, 2.1, 1.8]}}, "at_400_C": {"the inhibitor": "By r²SCAN+rVV10, on TiSi₂(001) the inhibitor thins or decomposes, and on SiO₂ it stays. On TiSi₂(001) heat breaks up a better-held molecule of the layer in very roughly 10^-5 s (C₄H₁₂NSi* → CH₃* + C₃H₉NSi*, +0.4 eV), though its fragments may rejoin. What that leaves can differ from the calculated gap. On TiSi₂(001) H₂ may remove the layer quickly, but that step has no sound rate. On SiO₂ heat removes a better-held molecule of the layer in very roughly 10^2 s (C₄H₁₂NOSi* + H* → C₄H₁₃NOSi, +2.5 eV), which may only thin it, as it's crowded. What that leaves can differ from the calculated gap. On SiO₂ one more molecule would still lower the free energy, by up to 0.5 eV, so a real layer may be denser, and may block better. On SiO₂ each of its molecules keeps a reactive group on its Si, whose further reactions are left out.", "without the inhibitor": "By r²SCAN+rVV10, on TiSi₂(001) the precursor binds by 7.5 eV and stays, and is assumed to be taken up at every collision, which is an upper limit, as any barrier on its way in is left out. On SiO₂ the precursor is taken up by reacting (O–H* + MoCl₅ → O–MoCl₄* + HCl), at about 10^2 s⁻¹. On SiO₂ that reaction may have an easier way than the one that is given, so the rate may be too low. Its calculated uptake is at least tenfold faster on TiSi₂(001) by r²SCAN+rVV10 and rev-vdW-DF2, but within tenfold on the two by optB88-vdW. It's over 1 s⁻¹ on both by all 3 methods."}}, "run_times": {"about": "Measured hours of all the calculations that this pair draws on, most of which other records share. A card is a GPU.", "programs": ["dft", "dft", "PET-MAD-S 1.6.0", "simple-dftd3 1.7"], "r²SCAN+rVV10": {"core_hours": 1863.84}, "rev-vdW-DF2": {"core_hours": 120.78}, "optB88-vdW": {"core_hours": 117.18}, "HSE06-D3(BJ)": {"core_hours": 14.32, "card_hours": 0.23}, "ωB97M-V": {"core_hours": 26.1, "card_hours": 0.1}, "searches, and other runs": {"core_hours": 618.29, "card_hours": 0.19}}}